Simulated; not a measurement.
{"formula": "Sc3Ni2Si3", "space_group": "Cmcm", "property": "vacancy", "of": {"defect": "Ni vacancy", "charge": 0}, "method": {"name": "r²SCAN supercell, relaxed in a fixed cell", "program": "dft", "known_error": "In 25 pure metals the vacancy's energy was 0.3 eV from the measured one on average and up to 1.1 eV off; no alloy or metallic compound was checked, and of magnetic compounds only two oxides, whose O vacancies were 0.3 and 0.9 eV too high."}, "notes": ["It is in a supercell of 80 atoms that repeats every 9.6 Å.", "In the compound the chemical potential of Ni is at most its element's, and wherever it is lower, the vacancy costs less by as much."], "values": {"formation_energy_with_its_atom_put_in_its_element_eV": 2.2, "the_same_with_no_atom_moved_eV": 2.32, "element_as": "ferromagnetic fcc Ni (space group Fm-3m)", "change_of_net_moment_muB": 0.0}, "structure": {"cell": {"a": 3.967, "b": 9.63, "c": 13.076}, "sites": [["Sc", "4c", 0, 0.1379, 0.25], ["Sc", "8f", 0, 0.4159, 0.111], ["Ni", "8f", 0, 0.2926, 0.5963], ["Si", "4c", 0, 0.8387, 0.25], ["Si", "8f", 0, 0.1175, 0.0389]], "relaxed_in": "r²SCAN", "starting_structure": "a measured one from the Crystallography Open Database"}, "ground_state": {"method": "r²SCAN", "program": "dft", "energy_above_hull_meV_per_atom": 0, "magnetic_order": "none"}, "notes_on_the_results": {"notes": ["Relaxing moves the nearest atoms: 4 Si by between 0.03 Å inwards and 0.12 Å outwards.", "A learned potential (PET-OMat) gave DFT its first guess, and found no other low minimum by pushing the atoms around this vacancy."]}, "run_times": {"this_property": ["The learned potential PET-OMat, relaxations of a supercell with a vacancy (79 atoms, 1 defect position): 26 s on 16 vCPUs (Intel Xeon).", "r²SCAN relaxation in a fixed cell, 2 runs (18 k-points, 5 steps): 95 s (79 atoms) and 95 s (80 atoms) on 16 vCPUs (AMD EPYC).", "r²SCAN single point, 5 runs: from 17 s (16 atoms, 720 k-points) to 3.5 min (79 atoms, 144 k-points) on 16 vCPUs (AMD EPYC), summing to 8.7 min.", "r²SCAN single point (16 atoms, 90 k-points): 19 s on 4 vCPUs (AMD EPYC).", "Together these used 3.3 vCPU-hours.", "Its runs, timed or not, include those on the perfect crystal, but not any shared ones behind its element's energy."]}}